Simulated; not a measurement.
{"step": "Mo(CH2CHCH2)Cp(CO)2* → Mo(CH2CCH2)Cp(CO)2* + H*", "covered_by": "(Cp)*, 3 in the cell, or 1.8 a nm²", "abbreviations": {"Cp": "cyclopentadienyl, C5H5"}, "face": "Mo(321)", "about": "Part of a network of reactions for the thermal atomic layer deposition of Mo on itself. The slab was cut from the crystal at rev-vdW-DF2's lattice (a = 3.149 Å), and is 8.2 Å thick, with its lowest 45% of atoms held. It has narrow (110) terraces, between close-packed steps. In rev-vdW-DF2's tests of this slab with Cl, CO and an adatom, a finer k-mesh than the energies' moved an energy of adsorption by up to 0.02 eV (0.9%), a wider cell (where the site was the same) by 0.010 eV (0.5%), and more held layers by 0.007 eV (0.4%), where the percentages are of those energies' mean size.", "method": "Plane-wave PAW DFT in our DFT code. rev-vdW-DF2 made the structures and vibrations, from starts that learned potentials proposed, and r²SCAN+rVV10, optB88-vdW and RPBE are single points on those structures. optB88-vdW is close kin to rev-vdW-DF2, so their agreement shows little. RPBE has no dispersion, so it binds large fragments too weakly, to the slab and to each other. A star marks what is adsorbed. Energies are electronic, with no zero-point energy unless they say so. PET-MAD ran with D3 dispersion. The slab is Mo99, with its lowest 45 atoms held, in a cell of 1.67 nm² by 25 Å, with a dipole correction. Its k-mesh is 2×2 shifted for structures and 2×2 shifted for energies, which are extrapolated from a Gaussian smearing of 0.2 eV. Each energy had a search for lower electronic states. rev-vdW-DF2's also tested for a magnet, and the other methods have spin only where it found one. In a bond or a structure the slab's atoms are marked (s) and the layer's (l), and z is from the slab's highest atom under the layer alone. Atoms count as bonded within 1.22 times the sum of their covalent radii plus 0.1 Å, and hollows of different stacking aren't told apart. Wavenumbers are with the slab held still, so by the reduced mass the stretch of a bond to one of its atoms is too low, by up to about half where that atom is much the lighter. The layer is held still too, so the stretch of a heavy atom's bond to one of its light atoms can be several times too low. The layer's copies are spectators, and whatever the equation names is added to them. Every structure has that same count, which stay whole on the slab but are arranged anew, and its energy is taken against the layer alone, as its own search arranged it, which needn't be the lowest way. What is added can squeeze the spectators into the rest of a small cell, which can cost more than on a wide face at this coverage. Only a metal atom that is added, bare or in a complex, may bond to spectators, and not if one of its ligands is their like. Any other bond to one counts as another species, and so as another step. Whether such a layer would form, or last at a process's temperature, isn't tested here. Each reactant and product is at its lowest found, in a cell of its own with the whole layer. But Mo(CH2CHCH2)Cp(CO)2* was sought by landing the free molecule, so a lower form may lie behind a barrier. A path may pass through such a form, and the values still count from the given one.", "the_layer_alone_in_rev-vdW-DF2": {"copies_by_their_bonds": {"C to 1 Mo; C to 2 Mo (×4)": 2, "C to 1 Mo (×4); C to 2 Mo": 1}}, "search": "The learned potential PET-MAD began 18 scans and 40 guesses with the bonds half made, tried tops in 64 further arrangements of the spectators, and refined the lowest. A further search put DFT's top on the clean face among the spectators. Another search began from a low pose of Mo(CH2CHCH2)Cp(CO)2* that DFT had relaxed, and DFT also tried pulling that apart. DFT tried only the lowest few paths, and a lower one may exist. Moves between sites, of the spectators too, are taken to be faster than the step.", "known_errors": ["Against 15 barriers of small molecules on Ru, Rh, Ir and NiAl, derived from measurements (three are those of functionals that match molecular beams, one of them RPBE), the mean absolute error was 0.41 eV (46% of the mean size) in rev-vdW-DF2, 0.50 (55%) in r²SCAN+rVV10, 0.35 (39%) in optB88-vdW and 0.16 (18%) in RPBE. On average rev-vdW-DF2 put the 7 from the gas 0.56 eV (77%) too low, the 5 splittings on the surface 0.29 eV (31%) too low and the 3 recombinations 0.28 eV (22%) too high. In rev-vdW-DF2, 29 differences between them of over 0.2 eV (0.87 on average) were 58% off, and 86% had the right sign. So rev-vdW-DF2 missed our pass mark (0.2 eV and 25%, with differences under 50% off and 85% right in sign). RPBE met it. Trends between faces are barely tested. No measured case had a halogen, a precursor or a large ligand, or was on Mo or a silicide.", "In all 26 whole reactions that were checked against tabulated enthalpies (of metal halides, carbonyls and RuO₄), all four methods put the way from the gaseous precursor to the film too far uphill, by a mean 1.6 to 1.9 eV a molecule (47% to 57% of the mean size). Their spread doesn't show this error, and how it's shared among the steps is unknown.", "That check is of clean faces. Among spectators only two values were checked, water's binding among O on Ru and CO's barrier to burning among O on Rh (with 0.44 of a layer, against the measured 0.5), and the mean absolute error was 0.18 eV (20% of the mean size) in rev-vdW-DF2, 0.33 (37%) in r²SCAN+rVV10, 0.18 (21%) in optB88-vdW and 0.27 (30%) in RPBE. These are too few for a pass.", "A lower arrangement may exist. A fragment that is no step's reactant has seldom had such a start.", "Of 161 random states and tops on covered faces, a search twice as long from another seed found one lower by over 0.1 eV for 29 (18%), by 1.12 eV at most, and only a higher one for 25. It found one for 1 of the 2 that had none.", "In 14 random cases with no spin in the narrower cells, VASP's r²SCAN+rVV10 gave the saddles' heights over their two ends within 0.008 eV of this program's on average (1.0% of their mean size), and 0.04 eV at worst."], "outcome": "The top is a saddle that was converged on DFT's forces, with a negative curvature along its mode. DFT relaxations from its two sides gave the structures before and after it. Those could stop at 0.05 eV/Å, so either may be a shelf and no true minimum.", "top_above_the_reactants_eV": {"covered": {"r²SCAN+rVV10": 1.25, "optB88-vdW": 1.18, "RPBE": 1.03}, "clean": {"rev-vdW-DF2": 0.78, "r²SCAN+rVV10": 0.8, "optB88-vdW": 0.54, "RPBE": 0.04}}, "top_above_the_free_molecule_eV": {"covered": {"r²SCAN+rVV10": -4.62, "optB88-vdW": -3.6, "RPBE": -0.16, "signs": "agree"}, "clean": {"rev-vdW-DF2": -4.9, "r²SCAN+rVV10": -5.55, "optB88-vdW": -4.64, "RPBE": -2.31}}, "rise_of_the_top_from_the_clean_face_eV": {"r²SCAN+rVV10": 0.93, "optB88-vdW": 1.04, "RPBE": 2.16, "signs": "agree"}, "entrance": "PET-MAD pressed the molecule through the layer onto the slab and lifted it off in several ways, and DFT relaxed only the highest point of the lowest one or two, with the height of its centre held and springs that keep its bonds from stretching far, which can raise it. A point whose layer then moved by over 0.8 Å is passed over, so the easiest way in may be lower. It lay 4.6 Å from the slab, and at -0.32 eV against the free molecule in rev-vdW-DF2. So no clear barrier over the gas was seen, but the potential may hide one further in. The layer moved by up to 0.6 Å in that relaxation, so a point further in may lie higher.", "rates": {"about": "By transition-state theory, at kT/h over the highest in free energy of the top and the two sides, with no tunnelling, diffusion or count of equivalent paths. Where two fragments meet, a constant is per site, and is to be multiplied by both coverages. The adsorbate's atoms vibrate harmonically on a rigid slab, with imaginary modes and those under 50 cm⁻¹ raised to that, which understates the entropy of what is loosely bound. They leave out the layer's own vibrations and the entropy of its arrangements. The products apart have no energy here, so no rise to them is counted.", "°C": [200, 300, 400], "forward": {"rev-vdW-DF2_zero_point_change_to_the_top_eV": -0.14, "rev-vdW-DF2_prefactor_over_the_top_at_300_°C_per_s": "1.9e+13", "log10_rate_constant_per_s": {"rev-vdW-DF2": [2.0, 4.1, 5.5], "r²SCAN+rVV10": [1.4, 3.6, 5.1], "optB88-vdW": [2.1, 4.2, 5.6], "RPBE": [3.8, 5.5, 6.8], "range": [2.4, 1.9, 1.7], "range_without_RPBE": [0.7, 0.6, 0.5]}}, "from_the_gas": {"about": "Of an ideal gas that is trapped at every collision, and then either leaves or takes this step, on 15 sites a nm². It assumes a free way to where the path begins, which may be a ready hole in the layer, so the real chance may be orders of magnitude lower.", "collisions_per_site_and_s_at_10_Pa": [5000.0, 4600.0, 4200.0], "log10_chance_per_collision_if_the_way_in_is_free": {"rev-vdW-DF2": [0.0, 0.0, 0.0], "r²SCAN+rVV10": [0.0, 0.0, 0.0], "optB88-vdW": [0.0, 0.0, 0.0], "RPBE": [-2.9, -3.7, -4.3], "range": [2.9, 3.7, 4.3], "range_without_RPBE": [0.0, 0.0, 0.0]}}}, "in_rev-vdW-DF2": {"apart": {"Mo(CH2CHCH2)Cp(CO)2*": "Mo to 6 Mo; C to 3 Mo (×3); H to 1 Mo (×3); C to 1 Mo (×6); C to 2 Mo; O to 1 Mo (×2)"}, "along_the_path": {"before": {"parting_C5–H6_Å": 1.09, "bonded": "Mo to 6 Mo; C to 3 Mo (×3); H to 1 Mo (×3); C to 1 Mo (×6); C to 2 Mo; O to 1 Mo (×2)"}, "top": {"eV_against_the_top_on_the_structures_mesh": 0.0, "parting_C5–H6_Å": 1.6, "bonded": "Mo to 6 Mo; C to 3 Mo (×2); H to 1 Mo (×2); C to 1 Mo (×6); H to 2 Mo; O to 1 Mo (×2); C to 2 Mo"}, "after": {"eV_against_the_top_on_the_structures_mesh": -0.31, "parting_C5–H6_Å": 2.56, "bonded": "Mo to 6 Mo; C to 3 Mo (×2); H to 1 Mo; C to 1 Mo (×5); H to 3 Mo; C to 2 Mo (×2); O to 1 Mo (×2)"}}, "at_the_top": {"bonds_to_the_slab_Å": {"Mo1–Mo(s)": [2.61, 2.68, 2.95, 3.03, 3.03, 3.43], "C2–Mo(s)": [2.29, 2.31, 2.32], "H3–Mo(s)": [2.16], "H4–Mo(s)": [2.04], "C5–Mo(s)": [2.09], "H6–Mo(s)": [1.79, 2.12], "C10–Mo(s)": [2.44], "C12–Mo(s)": [2.41], "C14–Mo(s)": [2.3], "C16–Mo(s)": [2.25], "C18–Mo(s)": [2.33], "C20–Mo(s)": [2.09, 2.23, 2.31], "O21–Mo(s)": [2.16], "C22–Mo(s)": [2.17, 2.31], "O23–Mo(s)": [2.23]}, "own_bonds_Å": {"Mo1–C5": 2.34, "C2–C5": 1.47, "Mo1–C7": 2.37, "C5–C7": 1.4, "C10–C12": 1.42, "C12–C14": 1.43, "Mo1–C16": 2.4, "C14–C16": 1.46, "Mo1–H17": 2.1, "C10–C18": 1.43, "C16–C18": 1.45, "Mo1–C20": 2.22, "C20–O21": 1.31, "Mo1–C22": 2.09, "C22–O23": 1.26}, "bader_charge_e": -3.17, "bader_charges_e": {"Mo1": 0.83, "C2": -0.49, "C5": -0.35, "C7": -0.19, "C10": -0.15, "C12": -0.11, "C14": -0.18, "C16": -0.27, "C18": -0.21, "C20": -0.12, "O21": -1.1, "C22": 0.19, "O23": -1.14}, "work_function_eV": {"the_layer_alone": 3.62, "with_it": 3.54}, "wavenumbers_cm-1": "891i 86 120 139 144 174 187 196 202 238 251 260 277 299 302 314 335 340 350 370 379 391 424 443 450 483 513 550 567 648 657 739 747 751 791 794 820 838 842 888 899 932 991 992 1026 1036 1047 1067 1079 1164 1182 1199 1278 1327 1331 1368 1370 1376 1438 1663 1861 2618 2679 2981 3066 3076 3087 3101 3136", "to_the_nearest_spectators_Å": ["H6–H(l) 1.84", "O21–H(l) 2.77", "O23–C(l) 2.82"], "structure_Å": "Mo1 0.00 0.00 0.71; C2 -3.13 -1.41 0.34; H3 -4.12 -1.56 0.88; H4 -2.59 -2.47 0.36; C5 -2.27 -0.45 1.05; H6 -3.15 0.86 0.79; C7 -1.66 -0.56 2.31; H8 -1.54 0.31 2.96; H9 -1.75 -1.52 2.83; C10 3.59 -2.29 2.07; H11 4.66 -2.50 2.07; C12 2.57 -3.27 2.19; H13 2.74 -4.35 2.26; C14 1.30 -2.62 2.23; H15 0.35 -3.08 2.51; C16 1.54 -1.18 2.12; H17 0.89 -0.39 2.57; C18 2.97 -1.00 2.01; H19 3.42 -0.01 2.05; C20 1.73 1.30 0.21; O21 2.40 2.10 1.01; C22 -0.98 1.82 1.05; O23 -1.77 2.41 1.83; Mo(s) 1.97 0.24 -1.58; Mo(s) -0.33 -1.16 -1.68; Mo(s) -0.14 2.01 -0.94; Mo(s) -2.48 0.45 -0.82; Mo(s) -0.17 -3.30 -0.21; Mo(s) 2.12 -2.09 0.14; Mo(s) -2.75 -2.50 -1.67; Mo(s) -4.91 -0.88 -1.01; Mo(s) -4.49 2.15 -0.22; Mo(s) 2.29 3.18 -0.86; Mo(s) -2.14 3.45 -0.10; H(l) -4.27 0.78 2.24; H(l) 3.97 4.22 1.86; C(l) 0.13 4.43 2.34"}}, "notes": ["The two faces' tops are bound in unlike ways, so their difference includes a change of path."], "doubts": ["Some of these results are doubtful; see the notes after them."], "notes_on_the_results": {"doubts": ["Mo(CH2CHCH2)Cp(CO)2* has a ring that lies on the surface, and holds its Mo by only one carbon, so it's well on the way to splitting.", "On PET-MAD 8 of 56 starts of Mo(CH2CHCH2)Cp(CO)2* broke up, so it may split where it reaches the slab, as most of those starts put it in a ready hole in the layer. Its state is only the lowest that stayed whole.", "Mo(CH2CHCH2)Cp(CO)2* on the clean face has a ring that lies on the slab, and holds its Mo by only one carbon, so it's well on the way to splitting.", "In rev-vdW-DF2 1 of 5 starts of Mo(CH2CHCH2)Cp(CO)2* on the clean face didn't stay as they were. The lowest of those became MoCp(CO)2* + CH2CHCH2*, 0.60 eV above the given state, which may be short-lived."]}, "run_times": ["a search for a fragment's layers with the learned potential PET-MAD (189 atoms): 6,942 s on 16 vCPUs (AMD EPYC).", "anneals by molecular dynamics, and relaxations with a learned potential, and not DFT (129 atoms): 123 s on one shared H100.", "relaxations with a learned potential, and not DFT (129 atoms): 3 s on one shared H100.", "rev-vdW-DF2 relaxation of a slab in our DFT code, 4 runs (129 atoms): 356 to 793 s each on 16 vCPUs (AMD EPYC).", "rev-vdW-DF2 single point on a slab in our DFT code, with a search for lower electronic states, 4 runs (129 to 152 atoms): 120 to 771 s each on 16 vCPUs (AMD EPYC, Intel Xeon).", "a search for a fragment's poses with the learned potential PET-MAD (122 atoms): 4,320 s on 16 vCPUs (Intel Xeon).", "a search for a step's saddles with the learned potential PET-MAD, 4 runs (122 to 152 atoms): 1,586 to 2,935 s each on 16 vCPUs (AMD EPYC, Intel Xeon).", "a search for a fragment's poses among spectators with the learned potential PET-MAD (152 atoms): 1,880 s on 16 vCPUs (Intel Xeon).", "rev-vdW-DF2 search for a saddle and its ends in our DFT code, with the learned potential PET-MAD choosing the steps, 5 runs (152 atoms): 1,422 to 4,396 s each on 16 vCPUs (AMD EPYC, Intel Xeon).", "r²SCAN+rVV10 single point on a slab in our DFT code, with a search for lower electronic states, 2 runs (129 to 152 atoms): 336 to 578 s each on 16 vCPUs (AMD EPYC).", "optB88-vdW single point on a slab in our DFT code, with a search for lower electronic states, 2 runs (129 to 152 atoms): 64 to 180 s each on 16 vCPUs (AMD EPYC, Intel Xeon).", "RPBE single point on a slab in our DFT code, with a search for lower electronic states, 2 runs (129 to 152 atoms): 90 to 193 s each on 16 vCPUs (Intel Xeon).", "rev-vdW-DF2 force constants of an adsorbate by finite differences in our DFT code, 4 runs (152 atoms): 1,185 to 3,795 s each on 16 vCPUs (AMD EPYC, Intel Xeon)."]}